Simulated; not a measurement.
{"fragment": "CH2OH", "formula": "CH3O", "covered_by": "(Cp)*, 3 in the cell, or 1.9 a nm²", "abbreviations": {"Cp": "cyclopentadienyl, C5H5"}, "face": "Rh(111)", "about": "Part of a network of reactions for the thermal atomic layer deposition of Rh on itself. The slab was cut from the crystal at rev-vdW-DF2's lattice (a = 3.811 Å), and is 6.6 Å thick, with its lowest 50% of atoms held. In rev-vdW-DF2's tests of this slab with Cl, CO and an adatom, a finer k-mesh than the energies' moved an energy of adsorption by up to 0.01 eV (0.6%), a wider cell (where the site was the same) by 0.04 eV (2.1%), and more held layers by 0.06 eV (3.0%), where the percentages are of those energies' mean size. The clean slab has no moment in rev-vdW-DF2, but r²SCAN+rVV10 has a magnetic state that is 3 meV an atom lower, which isn't used.", "method": "Plane-wave PAW DFT in our DFT code. rev-vdW-DF2 made the structures and vibrations, from starts that learned potentials proposed, and r²SCAN+rVV10, optB88-vdW and RPBE are single points on those structures. optB88-vdW is close kin to rev-vdW-DF2, so their agreement shows little. RPBE has no dispersion, so it binds large fragments too weakly, to the slab and to each other. A star marks what is adsorbed. Energies are electronic, with no zero-point energy unless they say so. PET-MAD ran with D3 dispersion. The slab is Rh100, with its lowest 50 atoms held, in a cell of 1.57 nm² by 22.5 Å, with a dipole correction. Its k-mesh is 2×2 shifted for structures and 3×3 for energies, which are extrapolated from a Gaussian smearing of 0.2 eV. Each energy had a search for lower electronic states. rev-vdW-DF2's also tested for a magnet, and the other methods have spin only where it found one. In a bond or a structure the slab's atoms are marked (s) and the layer's (l), and z is from the slab's highest atom under the layer alone. Atoms count as bonded within 1.22 times the sum of their covalent radii plus 0.1 Å, and hollows of different stacking aren't told apart. Wavenumbers are with the slab held still, so by the reduced mass the stretch of a bond to one of its atoms is too low, by up to about half where that atom is much the lighter. The layer is held still too, so the stretch of a heavy atom's bond to one of its light atoms can be several times too low. The layer's copies are spectators, and whatever the equation names is added to them. Every structure has that same count, which stay whole on the slab but are arranged anew, and its energy is taken against the layer alone, as its own search arranged it, which needn't be the lowest way. What is added can squeeze the spectators into the rest of a small cell, which can cost more than on a wide face at this coverage. Only a metal atom that is added, bare or in a complex, may bond to spectators, and not if one of its ligands is their like. Any other bond to one counts as another species, and so as another step. Whether such a layer would form, or last at a process's temperature, isn't tested here.", "the_layer_alone_in_rev-vdW-DF2": {"copies_by_their_bonds": {"C to 1 Rh (×5)": 3}}, "known_errors": ["Against 9 binding energies of H, O and small molecules on Ru, Rh and Ir, derived from measurements, the mean absolute error was 0.33 eV (29% of the mean size) in rev-vdW-DF2, 0.49 (43%) in r²SCAN+rVV10, 0.33 (29%) in optB88-vdW and 0.29 (25%) in RPBE. In rev-vdW-DF2, all of them were too strong. RPBE's error is mostly that of NH₃ and two alkanes, which it binds too weakly or not at all. In rev-vdW-DF2, 7 differences between them of over 0.2 eV (0.61 on average) were 25% off, and 100% had the right sign. So rev-vdW-DF2 missed our pass mark (0.2 eV and 25%, with differences under 50% off and 85% right in sign). Trends between faces are barely tested. No measured case had a halogen, a precursor or a large ligand, or was on Mo or a compound.", "That check is of clean faces. Among spectators only two values were checked, water's binding among O on Ru and CO's barrier to burning among O on Rh (with 0.44 of a layer, against the measured 0.5), and the mean absolute error was 0.18 eV (20% of the mean size) in rev-vdW-DF2, 0.33 (37%) in r²SCAN+rVV10, 0.18 (21%) in optB88-vdW and 0.27 (30%) in RPBE. These are too few for a pass.", "A lower arrangement may exist. A fragment that is no step's reactant has seldom had such a start.", "Of 161 random states and tops on covered faces, a search twice as long from another seed found one lower by over 0.1 eV for 29 (18%), by 1.12 eV at most, and only a higher one for 25. It found one for 1 of the 2 that had none.", "In 14 random cases with no spin in the narrower cells, VASP's r²SCAN+rVV10 gave the saddles' heights over their two ends within 0.008 eV of this program's on average (1.0% of their mean size), and 0.04 eV at worst."], "search": "The learned potential PET-MAD relaxed 73 starts, and then 32 changes to the lowest. Some were set aside, as it bonded to a spectator (8 starts); a spectator broke up (3 starts). Another learned potential relaxed the lowest again. DFT relaxed 4 of the proposed structures.", "reaction": "CH4(g) + H2O(g) → CH2OH* + 1.5 H2(g)", "its_energy_eV": {"covered": {"rev-vdW-DF2": 1.03, "r²SCAN+rVV10": 1.01, "optB88-vdW": 0.97, "RPBE": 1.91, "range": "0.94 eV, 76% of their mean size (0.06 eV without RPBE)", "signs": "agree"}, "clean": {"rev-vdW-DF2": 0.9, "r²SCAN+rVV10": 0.87, "optB88-vdW": 0.87, "RPBE": 1.75}}, "rise_from_the_clean_face_eV": {"rev-vdW-DF2": 0.13, "r²SCAN+rVV10": 0.14, "optB88-vdW": 0.1, "RPBE": 0.16, "range": "0.06 eV, 45% of their mean size (0.04 eV without RPBE)", "signs": "agree"}, "in_rev-vdW-DF2": {"bonded": "C to 1 Rh; O to 1 Rh", "bonded_on_the_clean_face": "C to 1 Rh; O to 1 Rh", "bonds_to_the_slab_Å": {"C1–Rh(s)": [2.06], "O4–Rh(s)": [2.34]}, "own_bonds_Å": {"C1–H2": 1.1, "C1–H3": 1.1, "C1–O4": 1.46, "O4–H5": 0.98}, "bader_charge_e": -0.15, "bader_charges_e": {"C1": 0.29, "H2": 0.02, "H3": 0.01, "O4": -1.01, "H5": 0.54}, "work_function_eV": {"the_layer_alone": 4.02, "with_it": 3.93}, "wavenumbers_cm-1": "105 122 140 265 495 517 640 831 1046 1114 1282 1388 2914 2993 3441", "to_the_nearest_spectators_Å": ["H5–H(l) 2.61", "O4–H(l) 2.84", "C1–H(l) 2.98"], "structure_Å": "C1 0.00 0.00 1.95; H2 -0.97 0.29 2.38; H3 0.44 -0.85 2.49; O4 0.86 1.17 2.10; H5 1.79 0.84 2.06; Rh(s) -0.23 -0.50 -0.03; Rh(s) 1.10 1.79 -0.14; H(l) 4.38 0.70 2.40; H(l) 0.12 3.88 2.46; H(l) -1.58 -2.46 2.49"}, "notes": ["Some of the clean face's values are from a cell of another width."], "run_times": ["a search for a fragment's layers with the learned potential PET-MAD (160 atoms): 1,438 s on 16 vCPUs (AMD EPYC).", "anneals by molecular dynamics, and relaxations with a learned potential, and not DFT (130 atoms): 100 s on one shared H100.", "relaxations with a learned potential, and not DFT, 2 runs (130 to 135 atoms): 1 s each on one shared H100.", "rev-vdW-DF2 relaxation of a slab in our DFT code, 8 runs (130 to 135 atoms): 118 to 501 s each on 16 vCPUs (AMD EPYC, Intel Xeon).", "rev-vdW-DF2 single point on a slab in our DFT code, with a search for lower electronic states, 5 runs (130 to 135 atoms): 82 to 1,548 s each on 16 vCPUs (AMD EPYC, Intel Xeon).", "a search for a fragment's poses with the learned potential PET-MAD (105 atoms): 255 s on 16 vCPUs (Intel Xeon).", "a search for a fragment's poses among spectators with the learned potential PET-MAD (135 atoms): 519 s on 16 vCPUs (AMD EPYC).", "r²SCAN+rVV10 single point on a slab in our DFT code, with a search for lower electronic states, 2 runs (130 to 135 atoms): 403 to 442 s each on 16 vCPUs (AMD EPYC).", "optB88-vdW single point on a slab in our DFT code, with a search for lower electronic states, 2 runs (130 to 135 atoms): 140 to 302 s each on 16 vCPUs (AMD EPYC, Intel Xeon).", "RPBE single point on a slab in our DFT code, with a search for lower electronic states, 2 runs (130 to 135 atoms): 77 to 123 s each on 16 vCPUs (AMD EPYC).", "rev-vdW-DF2 force constants of an adsorbate by finite differences in our DFT code (135 atoms): 4,909 s on 16 vCPUs (Intel Xeon)."]}